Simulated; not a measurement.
{"film": "amorphous In–Zn oxide (In:Zn = 2:1)", "defect": "one added H", "series": "Added H atoms in amorphous In–Zn oxide (In:Zn = 2:1), from site to site", "method": "Plane-wave PAW DFT in our DFT code, at the one k-point (¼, ¼, ¼) and at the film's own fixed lattice. r²SCAN found the structures, with the middle of a smooth cutoff at 330 eV in the searches and then at 540 eV. HSE06, DD-PBE0 and HISS are single points at those structures, at 510 eV. DD-PBE0 has 1/ε∞ = 0.246 of exact exchange, by the film's calculated ε∞, and HISS is a double range-separated hybrid. An even number of electrons was relaxed without spin, and then tested for a lower magnetic state in r²SCAN, but in the hybrids only at saddles with a narrow gap. \"HSE06, relaxed\" is no single point, but has each structure converged again in HSE06. At each charge DFT relaxed starting structures about the site, and for a full shell that stayed there a learned potential proposed more. The lowest form at the site was taken, which needn't be the lowest in the cell. Where hops were searched, it then settled, step by step, into any lower minimum that it reaches with its electrons kept, either over less than 0.2 eV or, if that minimum is no hop away, by a way no higher than its lowest hop. Values are for the settled form unless they say otherwise. H was searched throughout one sphere, of radius 3.5 Å about an O, so its forms lie at different places. At +1 it's a hydroxyl. At −1 it was searched as H⁻ on metal, and separately as a hydroxyl beside two electrons that metals trap within 4.2 Å of the H, and a level takes the lower of those in each method unless it says otherwise. That second search mostly began by drawing two metals together as the O between them made way. It had no learned potential, hops or settling, so how fast its form arises is unknown, and charge 0 wasn't started from it. A hop moves an O or H by over 1.5 Å to another site, or changes what an H is bonded to. It keeps any trapped electrons at every minimum and saddle on its way, and in r²SCAN has a barrier back of at least 0.15 eV. Its barrier is r²SCAN's highest saddle over the start, with no zero-point energy or correction for images. Where it has several, those within 0.1 eV of that one were tested too, and some lower ones, as where its prefactor is large. Its rate adds the waiting time over any of them that lengthens the wait by a quarter or more in some method. An untested one may still be the slowest. A rate is along that one way, and counts no time in any minimum but the start. A hop's end may fall further. A single hop may be undone, so these aren't the activation energies of diffusion. Climbing-image nudged elastic bands (NEBs) ran towards the likeliest neighbouring minima. A saddle was sought at each hump, and any that converged was relaxed down both sides, until saddles, or NEBs with no hump, joined the two ends, or a few rounds had run. The lowest hops found are given, with each sort of end in turn. Rates are from harmonic transition-state theory with quantum modes and no thermal expansion, times Skodje and Truhlar's tunnelling factor for a parabolic barrier. A prefactor is one saddle's rate divided by exp(−barrier/kT), so it includes the zero-point energy, which the barrier leaves out. Every method's rate has r²SCAN's prefactor, in which any other mode within 15 cm⁻¹ of zero counts as 15. The modes are the whole cell's, at the lower cutoff. Structures and charges are r²SCAN's. In, Ga and Zn count as bonded to O within 2.65, 2.35 and 2.5 Å, and to H within 2.45, 2.2 and 2.25. A bond to O is broken or made if it passes that by 0.15 Å on both sides. Coordinates are in Å from the O, the vacant site, the H or the middle of two H.", "film's_making": "The film is modelled by 8 cubic, periodic and stoichiometric cells of 168 atoms, with no surface and no hydrogen of their own. A learned potential cooled each from a melt, at 30 K/ps from 1,900 to 700 K, at no pressure. Most compositions were cooled more slowly, but those like this one then tend to crystallise. r²SCAN relaxed the cells to zero pressure, though a cube keeps a shear stress of about 1 GPa, and aged them: it put a vacancy (neutral, and +2) or a proton at each O, or a hydride beside each metal atom, relaxed, undid that and relaxed again, and kept any form that was over 0.04 eV lower with no O–O or metal–metal bond. A wider search can still find lower ones. A sputtered or ALD film isn't made so, and its structure may differ.", "known_errors": "At 34 sites r²SCAN's search was repeated with twice the effort and another seed. Of their 50 lowest barriers, 37 stayed within 0.05 eV. The rest moved by a median of 24%, and three several-fold, mostly as the defect began in another form. At the full cutoff and with opposite finite differences, 12 hops' r²SCAN prefactors moved by 0.08 of a decade (root mean square; 20%), but the harmonic approximation itself wasn't tested. Converged again in cells eight times as large, in r²SCAN at the lower cutoff, 61 barriers moved by 0.10 eV (root mean square; 12% of their mean), and most where the defect rearranges the film widely. Nine more had saddles whose filled level lay over r²SCAN's conduction edge or within 0.3 eV of it, and at least four of those ionised. Even with their electrons kept at the defect, the nine fell by 25% on average (17% in HSE06 at those structures), and two by over 75%. At the same structures, 31 r²SCAN barriers differed in VASP by 0.05 eV (root mean square; 6%). Against the RPA at the same structures, 36 barriers of defects with H were on average 12% lower in r²SCAN, and 7 to 8% in HSE06 and DD-PBE0, while HISS's scattered by 12%. For 24 of bare vacancies, the root mean square difference was 5% in HSE06 and DD-PBE0, 10% in r²SCAN and 14% in HISS. ", "lab_check": "We found no measurement of single hops in a film, or of H⁻'s, so only H⁺'s long-range diffusion was tested. For H⁺ in crystalline In₂O₃, HSE06's diffusivity at 450 °C was 6 times the measured one, within our bar of 30 times, but its activation energy was 44% (0.21 eV) too high, which misses our bar of 25%. In amorphous InGaZnO₄, HSE06's diffusivity (a geometric mean of eight cells) was off from four measured ones by a factor of 12 (from the logarithms' root mean square), within the bar of 30, being about 12 times too low at 100 °C and 19 times too high at 400. Its activation energy was 54% (0.44 eV) over the slope through those four, which misses the bar of 25%, and the other methods' were 46 to 68% over. The search was widened after the first comparison, in which HSE06 had a factor of 14 and 61%. The four are from one study, by way of a later paper's figure, of films rich in H whose ratio we took to be 1:1:1, and don't lie on one line: deuterium's slope up to 200 °C is 0.89 eV, and H's from 300 °C is 1.29. In crystalline ZnO, where we set no bar as measured slopes disagree, HSE06's diffusivity at 300 °C was about 85 times two measured ones, which traps may lower. Models of films' anneals and transistors' drift that were built on like calculations have missed their tests against measurements.", "cell": {"atoms": "In48 Zn24 O96", "side_Å": 13.0, "film's_density_g/cm³": 6.48}, "site": "cell 2, site 128, an O that was chosen at random, apart from its cell's others", "charges": [{"charge": "+1", "start": {"hydrogen_is": "a hydroxyl", "hydrogen": [{"nearest_O_Å": 0.982, "next_O_Å": 1.8, "between_those_O_Å": 2.74, "nearest_O's_metals": "Zn at 2.02 Å (4 O), Zn at 2.13 Å (5 O), In at 2.24 Å (6 O)", "Bader_charge_e": 0.59}]}, "search": "19 relaxations at neighbouring places, 35 NEBs and 54 saddles", "hops": [{"hop": "the proton moves to another O", "saddles_on_the_way": 1, "H_moves_Å": [1.9], "film's_change": {"furthest_move": "O by 0.75 Å", "move_over_0.5_Å": "1 O", "bonds_broken": "2 In–O and 1 Zn–O", "bonds_made": "1 In–O"}, "saddle": {"its_unstable_mode_moves_most": "H", "hydrogen": [{"nearest_O_Å": 1.206, "next_O_Å": 1.25, "between_those_O_Å": 2.45, "nearest_O's_metals": "Zn at 2.00 Å (4 O), Zn at 2.05 Å (4 O), In at 2.15 Å (5 O)", "Bader_charge_e": 0.61}], "atoms_within_3.5_Å_of_the_moving_H_xyz": "H 0.00 0.00 0.00; O -1.15 0.33 -0.15; O 1.15 -0.37 0.33; Zn -0.68 1.07 1.71; Zn -2.07 -1.39 -0.56; In 1.83 0.06 -1.79; In 1.10 -2.58 0.37; O -1.04 -2.65 0.53; O 0.12 -0.31 -2.90; O 1.15 2.20 -1.67; O 0.53 2.60 1.55; Zn 2.75 0.38 1.45; In -2.42 1.76 -1.13; O -0.58 -0.37 3.15; O 1.61 -2.23 -1.74", "imaginary_wavenumber_cm⁻¹": 960}, "end": {"hydrogen_is": "a hydroxyl", "hydrogen": [{"nearest_O_Å": 0.998, "next_O_Å": 1.69, "between_those_O_Å": 2.69, "nearest_O's_metals": "Zn at 2.11 Å (5 O), In at 2.23 Å (6 O), In at 2.34 Å (6 O)", "Bader_charge_e": 0.61}]}, "end_over_the_start_eV": {"r²SCAN": 0.47, "HSE06": 0.56, "DD-PBE0": 0.56, "HISS": 0.66, "HSE06, relaxed": 0.56}, "barrier_eV": {"r²SCAN": 0.64, "HSE06": 0.78, "DD-PBE0": 0.78, "HISS": 0.96, "HSE06, relaxed": 0.78}, "barrier's_range_across_methods": {"eV": 0.32, "percent_of_their_mean": 41}, "repeats": [{"method": "Exact exchange with RPA correlation in our DFT code, on r²SCAN's orbitals, with a screening cutoff of 200 eV and at the same k-point and structures. The program warns of so coarse a mesh, but in one InGaZnO₄ cell a 2×2×2 one moved a level and two barriers by under 0.01 eV (about 1% of a barrier).", "barrier_eV": 0.85}], "zero-point_change_eV": -0.18, "rates": {"100 °C": {"prefactor_THz": 3500.0, "log10_of_the_rate_per_second": {"r²SCAN": 6.9, "HSE06": 5.0, "DD-PBE0": 5.1, "HISS": 2.5, "HSE06, relaxed": 5.0}, "range_in_decades": 4.3, "H's_rate_over_D's": 3.2}, "250 °C": {"prefactor_THz": 1100.0, "log10_of_the_rate_per_second": {"r²SCAN": 8.8, "HSE06": 7.5, "DD-PBE0": 7.5, "HISS": 5.8, "HSE06, relaxed": 7.5}, "range_in_decades": 3.1, "H's_rate_over_D's": 2.5}, "400 °C": {"prefactor_THz": 560.0, "log10_of_the_rate_per_second": {"r²SCAN": 9.9, "HSE06": 8.9, "DD-PBE0": 8.9, "HISS": 7.5, "HSE06, relaxed": 8.9}, "range_in_decades": 2.4, "H's_rate_over_D's": 2.1}}}, {"hop": "the proton moves to another O", "saddles_on_the_way": 2, "at_the_highest": "H turns on its O", "H_moves_Å": [3.04], "film's_change": {"furthest_move": "O by 0.49 Å", "bonds_broken": "1 Zn–O"}, "saddle": {"its_unstable_mode_moves_most": "H", "hydrogen": [{"nearest_O_Å": 0.961, "next_O_Å": 2.53, "between_those_O_Å": 3.18, "nearest_O's_metals": "Zn at 1.97 Å (4 O), In at 2.18 Å (6 O)", "Bader_charge_e": 0.52}], "atoms_within_3.5_Å_of_the_moving_H_xyz": "H 0.00 0.00 0.00; O -0.37 -0.36 -0.81; Zn 0.90 0.00 1.89; Zn -1.01 -2.22 -0.61; O -1.23 0.27 2.19; In -1.71 1.26 -1.38; O 2.15 -1.18 0.71; O -0.69 2.70 0.02; O 1.68 1.75 1.59; In 2.54 -0.77 -1.39; O 2.24 1.39 -1.56; Zn -2.37 -1.40 2.02; O -3.23 1.20 0.05; O -2.79 -2.03 0.13; O 1.32 -1.19 -2.98", "imaginary_wavenumber_cm⁻¹": 329}, "end": {"hydrogen_is": "a hydroxyl", "hydrogen": [{"nearest_O_Å": 1.015, "next_O_Å": 1.62, "between_those_O_Å": 2.64, "nearest_O's_metals": "Zn at 2.07 Å (4 O), Zn at 2.10 Å (4 O), In at 2.21 Å (6 O)", "Bader_charge_e": 0.6}]}, "end_over_the_start_eV": {"r²SCAN": 0.34, "HSE06": 0.31, "DD-PBE0": 0.31, "HISS": 0.25, "HSE06, relaxed": 0.31}, "barrier_eV": {"r²SCAN": 0.67, "HSE06": 0.69, "DD-PBE0": 0.69, "HISS": 0.68, "HSE06, relaxed": 0.7}, "barrier's_range_across_methods": {"eV": 0.03, "percent_of_their_mean": 4}, "zero-point_change_eV": -0.03, "rates": {"100 °C": {"prefactor_THz": 24.0, "log10_of_the_rate_per_second": {"r²SCAN": 4.4, "HSE06": 4.0, "DD-PBE0": 4.0, "HISS": 4.2, "HSE06, relaxed": 3.9}, "range_in_decades": 0.4, "H's_rate_over_D's": 1.5}, "250 °C": {"prefactor_THz": 22.0, "log10_of_the_rate_per_second": {"r²SCAN": 6.9, "HSE06": 6.7, "DD-PBE0": 6.7, "HISS": 6.8, "HSE06, relaxed": 6.6}, "range_in_decades": 0.3, "H's_rate_over_D's": 1.4}, "400 °C": {"prefactor_THz": 21.0, "log10_of_the_rate_per_second": {"r²SCAN": 8.3, "HSE06": 8.2, "DD-PBE0": 8.2, "HISS": 8.2, "HSE06, relaxed": 8.1}, "range_in_decades": 0.2, "H's_rate_over_D's": 1.3}}}, {"hop": "the proton moves to another O", "saddles_on_the_way": 2, "H_moves_Å": [2.85], "film's_change": {"furthest_move": "In by 0.57 Å", "move_over_0.5_Å": "1 In", "bonds_broken": "2 In–O"}, "saddle": {"its_unstable_mode_moves_most": "H", "hydrogen": [{"nearest_O_Å": 1.249, "next_O_Å": 1.26, "between_those_O_Å": 2.47, "nearest_O's_metals": "Zn at 2.05 Å (4 O), Zn at 2.06 Å (5 O), In at 2.28 Å (6 O)", "Bader_charge_e": 0.58}], "atoms_within_3.5_Å_of_the_moving_H_xyz": "H 0.00 0.00 0.00; O -0.02 -1.21 -0.32; O -0.31 1.22 0.04; In -1.54 0.06 -1.45; Zn 0.93 -1.24 1.52; O 1.92 0.56 1.55; O -1.18 -0.83 2.32; In -2.02 1.01 1.71; In 1.02 2.04 -1.76; O 2.50 0.26 -1.60; O -3.02 0.06 0.01; In 0.92 2.43 1.56; O -0.19 0.75 -2.94; Zn -0.70 -3.12 -0.58", "imaginary_wavenumber_cm⁻¹": 1261}, "end": {"hydrogen_is": "a hydroxyl", "hydrogen": [{"nearest_O_Å": 0.993, "next_O_Å": 1.74, "between_those_O_Å": 2.64, "nearest_O's_metals": "In at 2.27 Å (5 O), In at 2.40 Å (6 O), In at 2.42 Å (6 O), In at 2.46 Å (6 O)", "Bader_charge_e": 0.59}]}, "end_over_the_start_eV": {"r²SCAN": 0.63, "HSE06": 0.65, "DD-PBE0": 0.64, "HISS": 0.69, "HSE06, relaxed": 0.65}, "barrier_eV": {"r²SCAN": 1.33, "HSE06": 1.36, "DD-PBE0": 1.36, "HISS": 1.45, "HSE06, relaxed": 1.36}, "barrier's_range_across_methods": {"eV": 0.12, "percent_of_their_mean": 9}, "zero-point_change_eV": -0.15, "rates": {"100 °C": {"prefactor_THz": 3700.0, "log10_of_the_rate_per_second": {"r²SCAN": -2.4, "HSE06": -2.8, "DD-PBE0": -2.8, "HISS": -4.0, "HSE06, relaxed": -2.9}, "range_in_decades": 1.6, "H's_rate_over_D's": 8.0}, "250 °C": {"prefactor_THz": 600.0, "log10_of_the_rate_per_second": {"r²SCAN": 1.9, "HSE06": 1.7, "DD-PBE0": 1.6, "HISS": 0.8, "HSE06, relaxed": 1.6}, "range_in_decades": 1.1, "H's_rate_over_D's": 3.7}, "400 °C": {"prefactor_THz": 270.0, "log10_of_the_rate_per_second": {"r²SCAN": 4.4, "HSE06": 4.3, "DD-PBE0": 4.2, "HISS": 3.6, "HSE06, relaxed": 4.2}, "range_in_decades": 0.9, "H's_rate_over_D's": 2.7}}}]}, {"charge": "−1", "start": {"hydrogen_is": "H on metal", "hydrogen": [{"nearest_O_Å": 2.4, "its_metals": "In at 1.75 Å (4 O), In at 1.92 Å (5 O)", "Bader_charge_e": -0.4}]}, "search": "22 relaxations at neighbouring places, 13 NEBs and 19 saddles", "ionising": "It can give electrons to the conduction band, as it becomes a hydroxyl. In r²SCAN the lowest such way found has its top 0.49 eV over the start. That is only an upper bound, and has no rate, since the band lies well over its true edge at this k-point.", "hops": "None with a converged saddle and its electrons trapped all the way was found within about 2.5 eV, which doesn't show that there is none."}], "note_on_the_runs": "A run of rough relaxations has up to four, with the time of all and the steps of the longest.", "run_times": ["rough r²SCAN relaxations of a search, in our DFT code, 8 runs (169 atoms): 353 to 531 s each on 4 vCPUs (AMD EPYC).", "rough r²SCAN bands, with their saddles and descents, in our DFT code, 48 runs (169 atoms): 78 to 1,651 s each on 8 vCPUs (AMD EPYC, Intel Xeon).", "r²SCAN saddle search and single point, in our DFT code, 4 runs (169 atoms): 189 to 325 s each on 8 vCPUs (AMD EPYC).", "single points in HSE06, DD-PBE0, HISS, with the search for lower states, in our DFT code, 6 runs (169 atoms): 38 to 46 s each on one H200.", "HSE06 saddle search and single point, in our DFT code, 3 runs (169 atoms): 29 to 34 s each on one H200.", "r²SCAN relaxation and single point, in our DFT code, 3 runs (169 atoms): 147 to 221 s each on 8 vCPUs (AMD EPYC).", "HSE06 relaxation and single point, in our DFT code, 3 runs (169 atoms): 19 to 21 s each on one H200.", "the whole cell's rough r²SCAN force constants, by finite differences, in our DFT code, 4 runs (169 atoms): 180 to 366 s each on one H200.", "single point with r²SCAN, then the RPA, in our DFT code, 2 runs (169 atoms): 92 to 95 s each on one H200.", "rough r²SCAN relaxations of a search, in our DFT code, 3 runs (169 atoms): 87 to 325 s each on 8 vCPUs (AMD EPYC)."]}